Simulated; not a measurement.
{"formula": "InTa7O19", "space_group": "P-6c2", "property": "relaxed structure and formation energy", "method": {"name": "r²SCAN", "program": "dft", "known_error": "On oxides and halides in our tests, it missed measured formation enthalpies by 0.07 eV per atom and volumes by 1% on average. Its competing phases and elements may have used any of our builds. Put on one zero, their energies agreed within 0.13 meV per atom in nine of ten, but about one magnetic run in fifty ended in another state."}, "notes": ["A learned potential took the relaxation's first steps, and DFT finished it. No distortion of lower symmetry was looked for, except any that an order of spins or orbitals brings, so the crystal may be unstable against one.", "The values with spin–orbit coupling rest on a further run, with no atom moved. All the others leave it out.", "The hull is built from a list of measured and predicted phases of these elements, in the same method. Most of those were relaxed by a learned potential and then loosely by DFT, which in a few left the potential's cell as it was.", "In our tests the cohesive energies of 22 transition metals missed by 0.4 eV per atom on average, and a compound carries its elements' errors in proportion.", "A label such as Ta1 counts that element's sites, in the structure's order.", "The formation energy is relative to tetragonal In, bcc Ta and O₂ molecules.", "Our list of phases has no other structure of this formula, so none was compared.", "The relaxed crystal is itself among the listed phases, one from the Materials Project.", "The gap in r²SCAN is typically 20 to 30% too narrow, by our tests."], "values": {"formation_energy_eV_per_atom": -2.956, "energy_above_hull_meV_per_atom": 32, "cohesive_energy_eV_per_atom": 7.11, "band_gap_eV": 2.66, "gap_is_direct": true, "least_direct_gap_eV": 2.66, "density_g_per_cm3": 8.43, "volume_Å3_per_atom": 12.3, "magnetic_order": "none", "formation_energy_with_spin_orbit_eV_per_atom": -2.951, "band_gap_with_spin_orbit_eV": 2.59, "least_direct_gap_with_spin_orbit_eV": 2.59, "dimensions_of_bonding": 3, "is_polar": false, "nearest_neighbours_Å": {"Ta–O": 1.91, "In–O": 2.32}, "neighbours": {"In": "8 O (6 at 2.32 and 2 at 2.74 Å)", "Ta1": "6 O at 2.02 Å [TaO₆ octahedron, angles 75 to 103°]", "Ta2": "7 O (6 at 1.91 to 2.05 and 1 at 2.44 Å) [TaO₇ pentagonal bipyramid]", "O1": "3 Ta at 2.02 Å and 1 In at 2.74 Å", "O2": "3 Ta at 1.99 Å", "O3": "2 Ta at 1.91 Å (162° apart)", "O4": "2 Ta at 2.02 and 2.05 Å (131° apart) and 1 In at 2.32 Å", "O5": "3 Ta (1 at 1.97, 1 at 1.98 and 1 at 2.44 Å, the nearest two 156° apart)"}, "shortest_distances_of_other_pairs_Å": {"Ta–Ta": 3.43, "In–Ta": 3.57}, "lowest_mixture_of_other_formulas": [{"formula": "Ta2O5", "space_group": "C2/c", "share_of_atoms": 0.778, "formation_energy_eV_per_atom": -3.09, "structure_is_by_analogy": true}, {"formula": "InTaO4", "space_group": "P2/c", "share_of_atoms": 0.222, "formation_energy_eV_per_atom": -2.632, "structure_is_from": "the Materials Project"}], "energy_above_that_mixture_meV_per_atom": 32}, "structure": {"cell": {"a": 6.19, "c": 20.011}, "sites": [["In", "2a", 0, 0, 0], ["Ta", "2c", "1/3", "2/3", 0], ["Ta", "12l", 0.0268, 0.3324, 0.1558], ["O", "4g", 0, 0, 0.1369], ["O", "4h", "1/3", "2/3", 0.1622], ["O", "6k", 0.0493, 0.301, 0.25], ["O", "12l", 0.0987, 0.3678, 0.0553], ["O", "12l", 0.4213, 0.0876, 0.6529]], "relaxed_in": "r²SCAN", "before_relaxation": {"source": "a calculated one from the Materials Project", "space_group": "P-6c2", "cell": {"a": 6.251, "c": 20.209}, "sites": [["In", "2a", 0, 0, 0], ["Ta", "2c", "1/3", "2/3", 0], ["Ta", "12l", 0.0271, 0.332, 0.1556], ["O", "4g", 0, 0, 0.1349], ["O", "4h", "1/3", "2/3", 0.1642], ["O", "6k", 0.0414, 0.2943, 0.25], ["O", "12l", 0.0945, 0.3703, 0.055], ["O", "12l", 0.4201, 0.0862, 0.6529]]}}, "notes_on_the_results": {"notes": ["Through its 8 O, In shares edges with 9 Ta. Through its 6 O, Ta1 shares edges with 3 In, and corners with 6 Ta (Ta–O–Ta 131°). Through its 7 O, Ta2 shares edges with 1 In and 4 Ta, and corners with 4 Ta.", "No moments survive from a start with parallel spins.", "The band gap is direct, at Γ."]}, "run_times": {"relaxation_and_ground_state": ["The learned potential PET-MAD, first guess at the structure, which DFT may not use (54 atoms): 14 s on 4 vCPUs (Intel Xeon).", "r²SCAN single point, 3 runs (54 atoms): from 21 s (16 k-points) to 83 s (72 k-points) on 4 vCPUs (Intel Xeon 6975P-C), summing to 2.6 min.", "r²SCAN relaxation (54 atoms, 32 k-points, 6 steps): 77 s on 4 vCPUs (Intel Xeon 6975P-C).", "r²SCAN single point with band energies, 2 runs (54 atoms, 32 k-points): 3 s (bands at 3 k-points) and 4 s (bands at 26 k-points) on one H100 GPU.", "r²SCAN+SOC single point with band energies (54 atoms, 16 k-points, bands at 8 k-points): 4 s on one H100 GPU.", "Together these used 17 vCPU-minutes and 12 s of an H100."]}}